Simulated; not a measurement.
{"formula": "Bi2O2(SeO4)", "space_group": "Ccce", "property": "relaxed structure and formation energy", "method": {"name": "r²SCAN", "program": "dft", "known_error": "On oxides and halides in our tests, it missed measured formation enthalpies by 0.07 eV per atom and volumes by 1% on average. Its competing phases and elements may have used any of our builds. Put on one zero, their energies agreed within 0.13 meV per atom in nine of ten, but about one magnetic run in fifty ended in another state."}, "notes": ["A learned potential took the relaxation's first steps, and DFT finished it. No distortion of lower symmetry was looked for, except any that an order of spins or orbitals brings, so the crystal may be unstable against one.", "The values with spin–orbit coupling rest on a further run, with no atom moved. All the others leave it out. In our tests on four compounds of Pb, formation energies lay 0.12 eV per atom below measured enthalpies on average without the coupling, and 0.03 below with it.", "The hull is built from a list of measured and predicted phases of these elements, in the same method. Most of those were relaxed by a learned potential and then loosely by DFT, which in a few left the potential's cell as it was.", "Without spin–orbit coupling, which lowers free atoms of Tl, Pb, Bi and Po, the cohesive energy is too high.", "A label such as O1 counts that element's sites, in the structure's order.", "The formation energy is relative to rhombohedral Bi, trigonal Se and O₂ molecules.", "With spin–orbit coupling a gap in r²SCAN is usually too narrow, so it needn't be nearer the real one than the gap without."], "structure": {"origin_choice": 2, "cell": {"a": 5.727, "b": 15.221, "c": 5.746}, "sites": [["Bi", "8f", 0, 0.5788, 0.25], ["Se", "4a", 0, 0.25, 0.25], ["O", "8h", 0.25, 0, 0.0116], ["O", "16i", 0.1569, 0.1803, 0.4063]], "relaxed_in": "r²SCAN", "before_relaxation": {"source": "a guess, made by putting other elements into another crystal's structure, and relaxing or resizing it with learned potentials", "space_group": "Ccce", "origin_choice": 2, "cell": {"a": 5.739, "b": 15.15, "c": 5.757}, "sites": [["Bi", "8f", 0, 0.579, 0.25], ["Se", "4a", 0, 0.25, 0.25], ["O", "8h", 0.25, 0, 0.0121], ["O", "16i", 0.157, 0.1797, 0.406]]}}, "values": {"formation_energy_eV_per_atom": -1.091, "energy_above_hull_meV_per_atom": 9, "cohesive_energy_eV_per_atom": 3.77, "band_gap_eV": 2.74, "gap_is_direct": false, "least_direct_gap_eV": 2.77, "density_g_per_cm3": 7.86, "volume_Å3_per_atom": 13.91, "magnetic_order": "none", "formation_energy_with_spin_orbit_eV_per_atom": -0.975, "band_gap_with_spin_orbit_eV": 2.26, "least_direct_gap_with_spin_orbit_eV": 2.28, "dimensions_of_bonding": 3, "is_polar": false, "nearest_neighbours_Å": {"Se–O": 1.65, "Bi–O": 2.32}, "neighbours": {"Bi": "8 O (2 at 2.32, 2 at 2.40 and 4 at 2.66 Å)", "Se": "4 O at 1.65 Å [SeO₄ tetrahedron, angles 100 to 114°]", "O1": "4 Bi (2 at 2.32 and 2 at 2.40 Å)", "O2": "1 Se at 1.65 Å and 2 Bi at 2.66 Å"}, "shortest_distances_of_other_pairs_Å": {"Bi–Bi": 3.73}, "lowest_mixture_of_other_formulas": [{"formula": "Bi14O16(SeO4)5", "space_group": "C2", "share_of_atoms": 0.679, "formation_energy_eV_per_atom": -1.154, "structure_is_by_analogy": true}, {"formula": "Bi2O(SeO4)2", "space_group": "P-1", "share_of_atoms": 0.321, "formation_energy_eV_per_atom": -0.986, "structure_is_by_analogy": true}], "energy_above_that_mixture_meV_per_atom": 9}, "notes_on_the_results": {"notes": ["Through its 8 O, Bi shares edges with 8 Bi, and corners with 4 Se. Through its 4 O, Se shares corners with 8 Bi.", "Learned potentials relaxed some other structures of this formula and put them higher, and DFT didn't calculate them. The nearest is in space group Cmce, and is estimated to lie about 140 meV per atom higher.", "The relaxed crystal is itself among the listed phases, one built by analogy with a form of Bi₂WO₆.", "No moments survive from a start with parallel spins.", "The band gap is indirect, from a point near k = (0, 0, 0.2) to the zone-boundary point k = (0, 1, 0). The least direct gap lies at the zone-boundary point k = (0, 1, 0). Here k is in the reciprocal axes of the conventional cell.", "Without spin–orbit coupling, a wide gap in r²SCAN of an oxide of Bi is typically within about 10% of the measured edge of absorption."]}, "run_times": {"relaxation_and_ground_state": ["The learned potential PET-MAD, first guess at the structure, which DFT may not use (18 atoms): 11 s on 4 vCPUs (Intel Xeon).", "r²SCAN single point, 2 runs (18 atoms): 8 s (24 k-points) and 17 s (36 k-points, spin-polarised) on 4 vCPUs (AMD EPYC).", "r²SCAN relaxation (18 atoms, 36 k-points, 6 steps): 20 s on 4 vCPUs (AMD EPYC).", "r²SCAN relaxation (18 atoms, 160 k-points, 2 steps): 9 s on 16 vCPUs (AMD EPYC).", "r²SCAN single point with band energies (18 atoms, 36 k-points, bands at 64 k-points): 10 s on 16 vCPUs (AMD EPYC).", "r²SCAN single point with band energies (18 atoms, 36 k-points, bands at 18 k-points): 13 s on 4 vCPUs (AMD EPYC).", "r²SCAN+SOC single point with band energies, 2 runs (18 atoms, 24 k-points): 13 s (bands at 9 k-points) and 14 s (with a search for the band edges over many further k-points) on 16 vCPUs (AMD EPYC).", "Together these used 17 vCPU-minutes."]}}